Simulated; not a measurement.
{"film": "amorphous Ga₂O₃", "defect": "one added H", "series": "Added H atoms in amorphous Ga₂O₃, from site to site", "method": "Plane-wave PAW DFT in our DFT code, at the one k-point (¼, ¼, ¼) and at the film's own fixed lattice. r²SCAN found the structures, with the middle of a smooth cutoff at 330 eV in the searches and then at 540 eV. HSE06, DD-PBE0 and HISS are single points at those structures, at 510 eV. DD-PBE0 has 1/ε∞ = 0.307 of exact exchange, by the film's calculated ε∞, and HISS is a double range-separated hybrid. An even number of electrons was relaxed without spin, and then tested for a lower magnetic state in r²SCAN, but in the hybrids only at saddles with a narrow gap. \"HSE06, relaxed\" is no single point, but has each structure converged again in HSE06. At each charge DFT relaxed starting structures about the site, and for a full shell that stayed there a learned potential proposed more. The lowest form at the site was taken, which needn't be the lowest in the cell. Where hops were searched, it then settled, step by step, into any lower minimum that it reaches with its electrons kept, either over less than 0.2 eV or, if that minimum is no hop away, by a way no higher than its lowest hop. Values are for the settled form unless they say otherwise. H was searched throughout one sphere, of radius 3.5 Å about an O, so its forms lie at different places. At +1 it's a hydroxyl. At −1 it was searched as H⁻ on metal, and separately as a hydroxyl beside two electrons that metals trap within 4.2 Å of the H, and a level takes the lower of those in each method unless it says otherwise. That second search mostly began by drawing two metals together as the O between them made way. It had no learned potential, hops or settling, so how fast its form arises is unknown, and charge 0 wasn't started from it. A formation energy has the Fermi level at the conduction edge, counts O from ½O₂ and H from ½H₂ at rest, and has Kumagai and Oba's correction for a charge's images. A level (q/q′) is the Fermi level at which those charges tie. Levels are counted from the same method's conduction edge in the perfect cell, with its atoms at rest, so a negative one is in the gap and a positive one in the band. That edge is at Γ, from a 2×2×2 mesh. Electrons that spread over more than a quarter of the atoms are the band's, and give no value. Atoms' shares and charges, lengths and harmonic wavenumbers are r²SCAN's. A free energy adds the ideal gas and three modes for each atom that comes or goes, and no other change in the film's vibrations or edges. To see whether the glass itself had relaxed, each full shell's form was undone, with any missing O put back in the best of up to 25 holes. A form one hop away wasn't, and may include such a gain. It's the end of one of the lowest few hops, and others may end lower. In, Ga and Zn count as bonded to O within 2.65, 2.35 and 2.5 Å, and to H within 2.45, 2.2 and 2.25. A bond to O is broken or made if it passes that by 0.15 Å on both sides. Coordinates are in Å from the O, the vacant site, the H or the middle of two H.", "film's_making": "The film is modelled by 8 cubic, periodic and stoichiometric cells of 180 atoms, with no surface and no hydrogen of their own. A learned potential cooled each from a melt, at 10 K/ps from 1,900 to 700 K, at no pressure. r²SCAN relaxed the cells to zero pressure, though a cube keeps a shear stress of about 1 GPa, and aged them: it put a vacancy (neutral, and +2) or a proton at each O, or a hydride beside each metal atom, relaxed, undid that and relaxed again, and kept any form that was over 0.04 eV lower with no O–O or metal–metal bond. A wider search can still find lower ones. A sputtered or ALD film isn't made so, and its structure may differ.", "known_errors": "At 34 sites r²SCAN's search was repeated with twice the effort and another seed. Of their 60 forms, 49 kept their energy within 0.05 eV. Seven came out lower, by up to 0.4 eV (about 30% of r²SCAN's gap), and four higher, by up to 0.75. Forms in five compositions were relaxed again in cells eight times as large, in r²SCAN at the lower cutoff and with no new search. Some bare vacancies then gave their electrons to the band, and fell by 0.4 to 1.5 eV (30% of r²SCAN's gap or more), so the small cell can hold forms that a film wouldn't. They were all three neutral ones whose filled level lay within 0.3 eV of the conduction edge, three of 13 from there to 0.7, and seven of nine at +1 within 0.6, but none of 13 deeper forms. With electrons kept at the defect, 39 levels moved by 0.05 eV (root mean square; 4% of that gap), and 81 formation energies by 0.06, but 20 others, in which more than five atoms move over 0.5 Å, by 0.18 (15%). At the same structures, 16 r²SCAN levels differed in VASP by 0.04 eV, and 40 formation energies by 0.07 (root mean squares; 3 and 5% of the gap). From each method's conduction edge, 29 levels lay on average 0.57 eV higher in r²SCAN than in the RPA with G₀W₀'s edge, and 0.40 higher in HSE06 (19 and 14% of G₀W₀'s gap). DD-PBE0's and HISS's differed from the RPA's by 2 and 5% of it (root mean squares), though their gaps are 17% wider. Those tests were made before the hydroxyl was searched at −1. With about twice the starts its energy stayed within 0.05 eV at 17 of 24 sites, fell at six, by up to 0.3 eV (about 25% of r²SCAN's gap), and rose at one, by 0.4. A site then also starts from the whole cell's other minima, which lowered about one in eight, by a median of 0.3 eV and up to 1.2. Others may be missed by as much. In cells eight times as large, 20 forms with two electrons trapped beside one H were relaxed again too. Five of the nine whose filled level lay over r²SCAN's conduction edge or within 0.3 eV of it gave them to the band, but none of 11 deeper ones. With their electrons kept, their levels moved by 0.05 eV (root mean square; 3% of r²SCAN's gap). With the hydroxyl, 13 r²SCAN levels differed in VASP by 0.02 eV (2% of the gap), and 11 lay on average 0.57 eV over the RPA's, HSE06's 0.36 over, DD-PBE0's 0.04 under and HISS's 0.06 over (19, 12, 1 and 2% of G₀W₀'s gap). The correction for images puts its whole charge at the H, which by a model of two point charges lowers its level by about 0.02 eV.", "lab_check": "We found no measured thermodynamic level or formation energy of this defect in an amorphous film, so those and their trends with composition are unchecked. r²SCAN and HSE06 make H a shallow donor in crystalline ZnO, In₂O₃ and β-Ga₂O₃, as H or muonium is observed to be, while DD-PBE0 and HISS put its (+1/−1) level 0.3 eV under β-Ga₂O₃'s conduction edge. In dense amorphous InGaZnO₄ each method makes the lowest H⁺ stabler than the lowest H⁻ up to the conduction edge, in all eight cells, and in HSE06 no neutral atom was stable at any of 58 sites, as measured carriers and muons imply. A hydroxyl beside two trapped electrons, which was searched after that check, is stabler than the cell's lowest H⁺ at the edge in one of them in DD-PBE0 and HISS, and in none in r²SCAN or HSE06. With no bar set, H⁻'s filled level there (at the 50 or so sites where it stood out from the valence band) was on average 27% shallower in HSE06 than a measured state that grows with H but may be OH's, and 3 to 6% deeper in HISS and DD-PBE0. Five of hydrogen's harmonic wavenumbers in crystalline ZnO and In₂O₃ were 5.3% from measured ones in r²SCAN (root mean square, with the stretches' anharmonicity taken out), which just misses our bar of 5%. HSE06's gap of amorphous InGaZnO₄ is 21% under measured ones, and DD-PBE0's and HISS's are 8 to 9% over.", "cell": {"atoms": "Ga72 O108", "side_Å": 12.91, "film's_density_g/cm³": 5.26}, "site": "cell 6, site 126, an O that was chosen at random, apart from its cell's others", "cell's_gap_eV": {"r²SCAN": 2.29, "HSE06": 3.44, "DD-PBE0": 4.73, "HISS": 4.48, "HSE06, relaxed": 3.45}, "calculated_static_permittivity_in_the_correction": 11.1, "charges": [{"charge": "+1", "starting_structures": "63, of which 15 went to another place or bonding", "hydrogen_is": "a hydroxyl", "hydrogen": [{"nearest_O_Å": 0.976, "next_O_Å": 2.17, "between_those_O_Å": 3.14, "nearest_O's_metals": "Ga at 1.88 Å (4 O), Ga at 1.94 Å (5 O)", "Bader_charge_e": 0.63}], "from_the_chosen_site_Å": 3.42, "film's_change": {"furthest_move": "O by 0.34 Å"}, "atoms_within_3.5_Å_xyz": "H 0.00 0.00 0.00; O 0.94 0.02 0.25; O -1.98 0.13 -0.90; Ga 1.77 1.66 -0.15; Ga 1.51 -1.26 1.58; O 0.66 2.67 0.96; O 1.32 -2.61 0.05; O -0.60 -2.02 -2.05; Ga 1.25 -2.15 -1.69; O 0.99 0.17 2.88; Ga 0.10 1.78 2.49; O 1.38 2.04 -1.87; O 2.14 -0.58 -2.22; O -1.69 1.53 2.18; Ga -1.73 -0.55 -2.67; Ga -3.14 -0.79 0.27; O -2.41 -1.07 1.92; O 0.42 -2.57 2.28", "H's_wavenumbers_cm⁻¹": [3550, 1076, 576], "formation_energy_eV": {"r²SCAN": -0.01, "HSE06": 0.23, "DD-PBE0": 0.75, "HISS": 0.59, "HSE06, relaxed": 0.26}, "of_which_the_images'_correction_in_r²SCAN_eV": 0.14}, {"charge": "0", "searched_without": "any start from the hydroxyl beside trapped electrons, which with one electron may be a form too, and the lowest", "starting_structures": "2, of which 2 gave electrons to the conduction band", "no_form": "r²SCAN found none here, and the hybrids weren't tried."}, {"charge": "−1", "searched_as": "H⁻ on metal", "starting_structures": "45, of which 14 went to another place or bonding and 1 gave electrons to the conduction band", "hydrogen_is": "H on metal", "hydrogen": [{"nearest_O_Å": 2.228, "its_metals": "Ga at 1.53 Å (3 O)", "Bader_charge_e": -0.41}], "from_the_chosen_site_Å": 3.12, "film's_change": {"furthest_move": "Ga by 1.14 Å", "move_over_0.5_Å": "1 Ga and 2 O", "bonds_broken": "2 Ga–O"}, "atoms_within_3.5_Å_xyz": "H 0.00 0.00 0.00; Ga -1.53 0.14 0.03; O 2.17 0.05 -0.48; Ga 2.13 0.16 1.45; Ga 1.75 -1.56 -1.19; O -2.12 -1.55 0.44; O 1.51 1.93 1.14; Ga 1.70 1.98 -0.73; O -1.87 1.54 1.23; O 0.49 1.78 -2.18; O 0.65 -1.06 -2.61; O -2.43 0.67 -1.48; O 1.76 -1.73 1.68; O 0.86 -3.07 -0.67; Ga -1.43 2.01 -2.33; O 1.26 0.21 3.20", "H's_wavenumbers_cm⁻¹": [2111, 674, 569], "highest_filled_Kohn–Sham_level_with_over_8%_on_H,_where_near_or_over_the_valence_edge_eV": {"r²SCAN": -2.14, "HSE06": -3.09, "DD-PBE0": -4.35, "HISS": -4.04, "HSE06, relaxed": -3.14}, "formation_energy_eV": {"r²SCAN": 1.28, "HSE06": 1.02, "DD-PBE0": 0.44, "HISS": 0.47, "HSE06, relaxed": 0.97}, "of_which_the_images'_correction_in_r²SCAN_eV": 0.12, "to_add_for_a_free_energy_eV": {"for its H, against 0.05 bar of H₂": {"100 °C": 0.32}}}, {"charge": "−1", "searched_as": "a hydroxyl beside two trapped electrons", "starting_structures": "80, of which 12 went to another place or bonding, 2 gave electrons to the conduction band and 4 trapped their charge elsewhere in the film", "hydrogen_is": "a hydroxyl", "hydrogen": [{"nearest_O_Å": 0.979, "next_O_Å": 2.0, "between_those_O_Å": 2.9, "nearest_O's_metals": "Ga at 1.82 Å (4 O), Ga at 2.04 Å (4 O)", "Bader_charge_e": 0.63}], "trapped_electrons": {"of_the_highest_filled_level": "Ga with 3 O has 22% (and gains 0.65 e), Ga with 4 O has 20% (and gains 0.54 e)", "closest_of_those_metals": "Ga–Ga at 2.44 Å, against 2.77 in the perfect film"}, "from_the_chosen_site_Å": 3.37, "film's_change": {"furthest_move": "O by 1.76 Å", "move_over_0.5_Å": "2 O", "bonds_broken": "3 Ga–O", "bonds_made": "1 Ga–O"}, "atoms_within_3.5_Å_xyz": "H 0.00 0.00 0.00; O -0.80 -0.26 -0.50; O 1.97 0.34 0.13; Ga -2.30 -0.65 0.45; Ga -0.60 -0.03 -2.52; O -1.57 -0.82 2.09; O -0.62 1.78 2.03; O 0.53 -1.62 -2.30; Ga 2.55 -0.82 1.42; O 2.41 -2.30 -0.06; Ga -1.38 2.24 -2.08; Ga 1.16 2.12 2.34; O 1.43 -2.14 2.16; Ga 2.31 -1.73 -1.77; Ga 2.82 1.88 -0.26", "H's_wavenumbers_cm⁻¹": [3478, 984, 600], "trapped_electrons'_Kohn–Sham_level_eV": {"r²SCAN": -1.13, "HSE06": -1.88, "DD-PBE0": -3.03, "HISS": -2.55, "HSE06, relaxed": -1.92}, "formation_energy_eV": {"r²SCAN": 0.54, "HSE06": 0.16, "DD-PBE0": -0.43, "HISS": -0.39, "HSE06, relaxed": 0.15}, "of_which_the_images'_correction_in_r²SCAN_eV": 0.11, "to_add_for_a_free_energy_eV": {"for its H, against 0.05 bar of H₂": {"100 °C": 0.43}}, "relaxed_at_+1,_in_r²SCAN_at_the_lower_cutoff": {"over_the_form_given_at_+1_eV": 1.29, "film's_furthest_atom_from_its_first_place_Å": 2.02}}], "level_(+1/−1)_from_the_conduction_edge_eV": {"r²SCAN": 0.27, "HSE06": -0.03, "DD-PBE0": -0.59, "HISS": -0.49, "HSE06, relaxed": -0.05}, "that_level_with_each_form_at_−1_eV": {"searched as H⁻ on metal": {"r²SCAN": 0.65, "HSE06": 0.4, "DD-PBE0": -0.16, "HISS": -0.06, "HSE06, relaxed": 0.36}, "searched as a hydroxyl beside two trapped electrons": {"r²SCAN": 0.27, "HSE06": -0.03, "DD-PBE0": -0.59, "HISS": -0.49, "HSE06, relaxed": -0.05}}, "stable_charge_at_the_conduction_edge,_before_any_hop": {"r²SCAN": "+1", "HSE06": "−1", "DD-PBE0": "−1", "HISS": "−1", "HSE06, relaxed": "−1"}, "those_methods_agree_on_it": false, "notes": ["In the second form at −1, the film doesn't go back once the defect is undone, but in r²SCAN stays 0.07 eV over where it began."], "note_on_the_runs": "A run of rough relaxations has up to four, with the time of all and the steps of the longest.", "run_times": ["rough r²SCAN relaxations of a search, in our DFT code, 33 runs (180 to 181 atoms): 61 to 617 s each on 8 vCPUs (AMD EPYC, Intel Xeon).", "relaxations with a learned potential, and not DFT, 2 runs (181 atoms): 9 to 10 s each on one shared H100.", "r²SCAN relaxation and single point, in our DFT code, 5 runs (180 to 181 atoms): 236 to 342 s each on 8 vCPUs (AMD EPYC, Intel Xeon).", "single points in HSE06, DD-PBE0, HISS, with the search for lower states, in our DFT code, 3 runs (180 to 181 atoms): 35 to 54 s each on one H200.", "HSE06 relaxation and single point, in our DFT code, 3 runs (180 to 181 atoms): 22 to 32 s each on one H200.", "r²SCAN force constants by finite differences, in our DFT code, 3 runs (181 atoms): 281 to 549 s each on 8 vCPUs (AMD EPYC, Intel Xeon).", "the molecule H₂ in each method, in our DFT code (2 atoms): 47 s on one H200.", "rough r²SCAN relaxations of a search, in our DFT code, 22 runs (180 to 181 atoms): 386 to 3,173 s each on 4 vCPUs (AMD EPYC, Intel Xeon).", "single points in HSE06, DD-PBE0, HISS, with the search for lower states, in our DFT code (181 atoms): 45 s on one H100.", "HSE06 relaxation and single point, in our DFT code (181 atoms): 29 s on one H100.", "single points in r²SCAN, HSE06, DD-PBE0, HISS, with the search for lower states, in our DFT code (180 atoms): 147 s on one H200.", "single points in HSE06, with the search for lower states, in our DFT code (180 atoms): 38 s on one H200."]}